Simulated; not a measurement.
{"formula": "HfZrO4", "space_group": "I4_1/a", "property": "electric field gradients and quadrupole couplings", "method": {"name": "r²SCAN", "program": "dft", "known_error": "In our tests on 74 crystals, 83 quadrupole couplings of various elements lay typically 10% from the measured ones, and within 25% four times in five, though small ones can be far off."}, "notes": ["The gradients are for atoms at rest. Vzz is the tensor's principal value of largest size. A coupling is the size of eQVzz/h, for the isotope's tabulated quadrupole moment Q (Stone, IAEA, INDC(NDS)-0833, 2021).", "Spin–orbit coupling is left out, which can move the gradients at and beside Hf. In our tests it moved some heavy elements' by next to nothing, and Bi's in Bi₂Se₃ by over half.", "The remaining notes are on the crystal's structure and ground state.", "The gap in r²SCAN is typically 20 to 30% too narrow, by our tests."], "structure": {"origin_choice": 2, "cell": {"a": 5.076, "c": 10.43}, "sites": [["Hf", "4a", 0, 0.25, 0.125], ["Zr", "4b", 0, 0.25, 0.625], ["O", "16f", 0.2486, -0.0012, 0.7768]], "relaxed_in": "r²SCAN", "starting_structure": "a calculated one from the Materials Project"}, "values": {"sites": {"Hf": {"Vzz_1e21_V_per_m2": 15.1, "asymmetry": 0.0, "isotope": "177Hf", "quadrupole_coupling_size_MHz": 1232, "highest_NQR_line_MHz": 264}, "Zr": {"Vzz_1e21_V_per_m2": 6.11, "asymmetry": 0.0, "isotope": "91Zr", "quadrupole_coupling_size_MHz": 26.0, "highest_NQR_line_MHz": 7.8}, "O": {"Vzz_1e21_V_per_m2": 0.86, "asymmetry": 0.15, "Vzz_axis": "at right angles to c", "isotope": "17O", "quadrupole_coupling_size_MHz": 0.534, "highest_NQR_line_MHz": 0.16}}}, "ground_state": {"method": "r²SCAN", "program": "dft", "energy_above_hull_meV_per_atom": 38, "magnetic_order": "none"}, "notes_on_the_results": {"notes": ["By Löwdin's projections, O's p orbital along the axis of Vzz holds 1.68 electrons, and the two across it 1.67 each on average. These counts move charge from anions to cations, so they compare only between sites with like neighbours, and to about 0.03 electron. In our tests an imbalance of under 0.2 electron followed the gradient poorly."]}, "run_times": {"this_property": ["r²SCAN single point with electric field gradients (12 atoms, 288 k-points): 9 s on 4 vCPUs (AMD EPYC).", "r²SCAN single point (12 atoms, 288 k-points): 9 s on 4 vCPUs (AMD EPYC).", "Together these used 72 vCPU-seconds."]}}